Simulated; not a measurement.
{"formula": "La6Ag3N", "space_group": "P2_1/c", "property": "magnetic ground state among collinear orders", "method": {"name": "r²SCAN", "program": "dft", "known_error": "On metals with no moment on V to Ni or in an f shell in our tests, it told rightly whether a magnet has a net moment or is an antiferromagnet in 4 of 7, gave moments to 7 of 18 that have no magnetic order, and made weak magnets' moments several times too large. Its competing phases and elements may have used any of our builds. Put on one zero, their energies agreed within 0.13 meV per atom in nine of ten, but about one magnetic run in fifty ended in another state."}, "notes": ["The moments are spins alone, and a site's is that within a sphere whose radius is about 0.4 of its atom's shortest bond.", "A label such as La1 counts that element's sites, in the structure's order.", "The polarisation is averaged over about 0.1 eV."], "caution": "Some of these results are doubtful; see the notes after them.", "values": {"magnetic_order": "ferromagnetic", "kind_of_order_is_decided_in_this_method": false, "net_moment_μB_per_formula_unit": 1.56, "magnetisation_T": 0.062, "site_moments_μB": {"La1": 0.06, "La2": 0.06, "La3": 0.07}, "spin_polarisation_at_fermi_level_percent": 1, "list_of_orders": [{"order": "parallel spins", "energy_meV_per_magnetic_atom": 0}, {"order": "no moments", "energy_meV_per_magnetic_atom": 6.8}]}, "structure": {"cell": {"a": 7.037, "b": 7.889, "c": 12.209, "beta": 119.77}, "sites": [["La", "4e", 0.1424, 0.1566, 0.4485], ["La", "4e", 0.3056, 0.7102, 0.4323], ["La", "4e", 0.4158, 0.0415, 0.2709], ["Ag", "2a", 0, 0, 0], ["Ag", "4e", 0.1762, 0.1099, 0.7493], ["N", "2d", 0.5, 0, 0.5]], "relaxed_in": "r²SCAN", "starting_structure": "a calculated one from the Alexandria database"}, "ground_state": {"method": "r²SCAN", "program": "dft", "energy_above_hull_meV_per_atom": 76}, "notes_on_the_results": {"notes": ["By their coarse meshes of k-points, the list's energies can be several meV off.", "The magnetic order is undecided, since a rougher run with opposed spins, which are slight within the atomic spheres, ended near or below parallel spins and wasn't followed up. The values are for the lowest of the other states. The pairs that N bridges at over 140° are La–N–La at 5.16 Å (180°). DFT often gives a metal weak moments that the real one lacks, so this one's may not be real.", "No state is clearly lower than this one, of those found from eight collinear starts. The list's distances and energies, per La, are from rougher runs with fewer k-points, on the structure relaxed from parallel spins. With the two compared states relaxed and with the full k-points, the best other state lies 5.7 meV per La higher. Most of the moment lies outside the spheres of the atoms that count as magnetic, so these energies aren't couplings between those atoms' spins. One rougher run, whose opposed spins are slight within the atomic spheres, ended 1.6 meV per La below parallel spins, and isn't counted among the other states. So parallel spins may lead by less or not at all."]}}